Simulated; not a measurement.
{"formula": "Ba3Ag2Sn4", "space_group": "C2/m", "property": "orbital make-up of the electronic states", "method": {"name": "r²SCAN, with Löwdin's projections of the states", "program": "our DFT code", "known_error": "In our tests on 61 crystals, our DFT code and VASP agreed within 0.05 eV on a centre and 1 point on a share nine times in ten, but another choice of orbitals often changes a share by 10 to 60% of itself, and typically moves a centre by 0.1 eV, or by 0.3 for an early metal's d and 0.7 for a metal's p."}, "notes": ["Our DFT code projects the states on free atoms' orbitals, made orthogonal by Löwdin's method, and our own script averages over energy, so counts and shares are approximate.", "A shell's centre is the mean energy of the middle 80% of its filled states, over all its element's atoms, and its marks are the means around their 10% and 90% points. Its count includes its share of the bonds, so a formally empty shell has one too.", "Energies are from the Fermi level, and states are counted down to −12 eV, or −17 for Ba 5p, Sn 5s and Sn 5p. A shell may have gaps between its marks, so its centre is a mean and needn't be a level. Weight in a distant band can pull a mark far out, and the centre too.", "Densities of states are of both spins, and are converged to about 5%, except beside narrow peaks and in dips. Those at the Fermi level are averaged over about 0.1 eV, so beside a steep edge they take in its tail.", "The rest of the states lies in shells that aren't named, such as most elements' outer s, or in no orbital, as between the atoms. Most metals' empty p shells aren't projected on, so their neighbours' counts and shares take in part of that weight.", "The empty d shell of Ba is projected on for the shares, and not for the counts.", "The d shell of Ba is wide enough to take in part of the neighbours' states, so its weight at the Fermi level can be too high.", "These states are calculated without spin–orbit coupling, which would split Ba 5p and Sn 5p."], "caution": "The crystal's structure or ground state is in some doubt; see the notes after the results.", "values": {"filled_shells": {"Ba 5p": {"electrons_per_atom": 6.0, "centre_eV": -13.85, "lower_mark_eV": -14.0, "upper_mark_eV": -13.7}, "Ag 4d": {"electrons_per_atom": 9.8, "centre_eV": -4.81, "lower_mark_eV": -5.3, "upper_mark_eV": -4.3}, "Sn 5s": {"electrons_per_atom": 1.6, "centre_eV": -7.15, "lower_mark_eV": -8.7, "upper_mark_eV": -3.2}, "Sn 5p": {"electrons_per_atom": 3.5, "centre_eV": -1.82, "lower_mark_eV": -5.6, "upper_mark_eV": -0.3}}, "states_at_the_fermi_level_per_eV_per_atom": 0.6, "mean_states_per_eV_per_atom_in_ranges_from_the_fermi_level": {"−1.5 to 0 eV": 0.64, "−0.3 to 0 eV": 0.64, "0 to 0.3 eV": 0.47, "0 to 1.5 eV": 0.4}, "shares_at_the_fermi_level_percent": {"Sn 5p": 52, "Ba 5d": 37, "Ag 4d": 3, "Sn 5s": 1, "the rest": 7}, "states_at_the_fermi_level_per_eV_per_atom_of_its_element": {"Ba 5d": 0.66, "Ag 4d": 0.075, "Sn 5s": 0.019, "Sn 5p": 0.69}}, "structure": {"cell": {"a": 13.167, "b": 4.779, "c": 9.793, "beta": 98.58}, "sites": [["Ba", "2a", 0, 0, 0], ["Ba", "4i", 0.3341, 0, 0.3356], ["Ag", "4i", 0.3926, 0, 0.7183], ["Sn", "4i", 0.0554, 0, 0.3865], ["Sn", "4i", 0.2808, 0, 0.9336]], "relaxed_in": "r²SCAN", "starting_structure": "a calculated one from the Alexandria database"}, "ground_state": {"method": "r²SCAN", "program": "our DFT code", "energy_above_hull_meV_per_atom": 14, "magnetic_order": "none"}, "notes_on_the_results": {"notes": ["Within 1.5 eV of the Fermi level the density of states, per eV and atom and averaged over about 0.1 eV, is highest (0.80) at −0.90 eV. It stays above half of that from −2.23 to +0.23 eV, which reaches beyond those 1.5 eV. Within 1.5 eV of the Fermi level it is lowest (0.19) at +0.55 eV.", "The remaining notes are on the crystal's structure and ground state.", "The crystal's relaxation moved far from the starting structure."]}, "run_times": {"this_property": ["Our DFT code, r²SCAN single point with density of states, 2 runs (9 atoms, 256 k-points, 1,575-point k-mesh for the density of states): 50 to 60 s each on 16 vCPUs (AMD EPYC).", "Of these, the runs added for the analysis of the shells (methods run: r²SCAN) used 16 vCPU-minutes.", "Of these, the runs added for the analysis of the Fermi level (methods run: r²SCAN) used 13 vCPU-minutes.", "A calculation may also rest on runs that weren't added for it."]}}